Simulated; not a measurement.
{"property": "capture of carriers at a defect's level", "host": "wurtzite AlN", "formula": "AlN", "space_group": "P6_3mc", "defect": "B on a site of Al next to a vacancy of N", "symbol": "B_Al–v_N", "level": "(+3/+2)", "series": ["Capture at the levels of B_Al–v_N in wurtzite AlN", "Capture at the (+3/+2) level of B_Al in wurtzite AlN, alone and with a neighbouring defect", "Capture at the (+3/+2) level of v_N in wurtzite AlN, alone and with a neighbouring defect"], "method": "Every value is calculated by DFT, and not measured, in our plane-wave PAW DFT code. Each is under its method's name: the screened hybrid HSE06; DD-r²SCAN, which is r²SCAN with a share of 1/ε∞ = 0.236 of unscreened exact exchange; the middle-range hybrid HISS; or plain r²SCAN, whose gap is too narrow. The cell has 160 sites, on r²SCAN's lattice, with one mean-value k-point and smooth cutoffs centred on 480 eV (HSE06 and HISS) and 510 eV (DD-r²SCAN and r²SCAN). Each charge's start came from a search of many sites, shapes and spins in r²SCAN and HSE06, on an earlier build. HSE06 relaxed those starts. To find two states that a downhill path joins, one charge's structure is then given the other charge and relaxed. Each method relaxed both states at those spins, and followed each along the line through the minima, with closed shells kept unpolarised. Lower electronic states were searched for at both minima's structures, and not at the other points. The points take a looser SCF tolerance than the default, which moved a test's energy by under 0.2 meV. Where the carrier leaves its orbital on the defect, the difference of the two curves is extended as a straight line. Levels have Kumagai and Oba's correction (Phys. Rev. B 89, 195205), and count from that method's own band edges. The ions beyond the cell are added, as a second vibration that a point charge displaces, to the relaxation energies, Huang–Rhys factors, light, barriers and cross-sections. Cross-sections follow Alkauskas, Yan and Van de Walle (Phys. Rev. B 90, 075202), on each method's anharmonic curves. All take HSE06's electron–phonon coupling with the bands within 26 meV of the edge, uncorrected for the cell's charge, and a point charge's Sommerfeld factor at HSE06's harmonic mean mass. That analysis is by our own code. There is no spin–orbit coupling, dispersion term, vibrational entropy or narrowing of the gap by vibrations.", "lab_check": {"result": "This kind missed most of the marks that were set before it was compared with measurements. Only its levels passed. The figures are HSE06's, mostly for Si, Ge and GaN, and no gate oxide or silicon nitride was checked.", "levels": "Passed in HSE06 and DD-r²SCAN, and missed in the other two. 55 of 57 were found, and missed by 0.13 eV on average (10% of the gap), and by up to 0.67. DD-r²SCAN's missed by 0.13, HISS's by 0.18 and r²SCAN's by 0.28. Differences within a host missed by 0.14 eV, which is 90% of their mean size, though those over 0.2 eV had the right sign in 93% of pairs. The only three in oxides (Ga₂O₃ and ZnO) were all about 0.4 eV too shallow (34 to 71% of their depth). HSE06's gaps of GaN and AlN are 8% too narrow, and the other hybrids' 5 to 16% too wide. Oxides' gaps may be further off.", "relaxation_energies": "Missed. 20 were too large by 0.17 eV on average (53% of the measured mean), as an offset and not a factor, and the other hybrids' were larger still. In GaN about 0.07 eV of that comes from how the measured ones are defined. Changes within a host were good to 28%, and those over 0.1 eV had the right sign in 96% of pairs. Ten phonon energies were 37% too low, largely as they leave out the ions beyond the cell.", "light": "Missed. All 16 energies were too low, by 0.45 eV on average (17%; DD-r²SCAN's missed by 12% and HISS's by 11%) and by up to 1.3 in ZnO, though changes over 0.2 eV within a host all had the right sign. Ten widths in GaN were within 11% on average, but their order was unreliable.", "cross_sections": "Missed badly. 30 of 44 got a value. The 16 that release under three times their relaxation energy were off by a median factor of 10, and by up to 10⁵. The other 14 were off by a median factor of about 6,000, and by up to 10¹⁰ or more, nearly all too low, as were all 7 at attractive centres.", "barriers": "Missed. The cross-sections' own had a value for only 11, which missed by 0.02 eV on average, or as much as their size. Of the 16 classical barriers on the curves, 8 were under 0.1 eV, and the rest were 0.12 to 2.3 eV. So a high barrier or a small cross-section here doesn't show that the real capture is slow."}, "known_error": "A random sample, of 69 levels of 25 defects, was repeated in HSE06 in a cell about twice as large, at one k-point. In gaps over 2 eV the levels moved by 0.3% of the gap on average, the relaxation energies by 1.5% of their mean and the barriers by 5% of theirs. In narrower gaps those were 1.3%, 7% and 27%, the last mostly in a few cases. Cross-sections typically moved under twofold, but at worst by over 10⁵ (in Ge). By the later, fuller set of those repeats, about one in nine distances between the minima, and one in seven Huang–Rhys factors, moved by 10% or more. Searching 26 crossings in all coordinates changed their barriers by about 20% of their mean, and lowered 5 by over 0.1 eV. In a small cell, VASP's HSE06 repeated 172 sums of the two relaxation energies to 0.3% of their mean in the wider gaps, and to 0.5% in the narrower. In one more it ended in another electronic state, and was 55% higher. A barrier that rests on an extended curve is rough. Searching 61 defects again, with three times the random moves, found a lower state at 7 of their 183 stable charges (4%).", "definitions": "Q is the mass-weighted distance along the straight line from the higher charge's minimum (x = 0) to the lower's (x = 1). A charge's relaxation energy is its energy at the other's structure above its own minimum. Its phonon energy is from the cell's curvature along Q about that minimum, and its Huang–Rhys factor counts the phonons in its relaxation. A barrier on the curves is the least classical energy at which the two states meet, with the carrier at its band's edge. Tunnelling or a crossing off the line can make a real activation energy far lower, and a repulsive centre's field adds to it. Marcus's is (released − λ)²/4λ, for the mean relaxation energy λ, where the two are within twofold. A capture is inverted if it releases more than the final charge's relaxation energy. Light's energies are vertical ones, between the level and that band's edge. They're given where they lie in the gap and both charges keep the carrier on the defect, and don't show that it glows. A width is at half height, for a Gaussian. It takes one vibration along the line for all those in the cell, and so is narrower than they would give wherever soft and stiff ones both take part. A cross-section is for direct capture by many phonons alone, into one final structure, and is the coefficient over √(3kT/m), with the density-of-states mass. It leaves out capture through excited or hydrogen-like states, other vibrations, Auger capture and light, so a real one can be far larger. The carrier is taken to be in its band, though many oxides trap holes by themselves. A host's atom between the sites, with an empty site beside it, has sometimes just swung aside by about 1 Å, with its bonds whole. A small v is a vacancy.", "band_gap_eV": {"HSE06": 5.59, "DD-r²SCAN": 6.65, "HISS": 6.62, "r²SCAN": 4.91}, "level_above_valence_band_eV": {"HSE06": 1.35, "DD-r²SCAN": 1.8, "HISS": 1.85, "r²SCAN": 0.69}, "distance_between_the_minima_u½Å": {"HSE06": 3.04, "DD-r²SCAN": 2.97, "HISS": 2.94, "r²SCAN": 3.04}, "longest_move_of_an_atom_Å": {"HSE06": 0.38, "DD-r²SCAN": 0.37, "HISS": 0.36, "r²SCAN": 0.4}, "part_of_each_relaxation_energy_from_ions_beyond_the_cell_eV": 0.2, "states": [{"charge": 3, "net_spin_μB": 0, "structure_in_HSE06": "One B lies 0.53 Å from a 4-fold site of Al, with 3 N at 1.52 Å. A 4-fold site of N is empty, 2.42 Å from the B. Of the host's other atoms, these have drawn together: Al–N from 3.08 to 2.21 Å.", "relaxation_energy_eV": {"HSE06": 1.3, "DD-r²SCAN": 1.36, "HISS": 1.41, "r²SCAN": 1.22}, "phonon_energy_meV": {"HSE06": 33, "DD-r²SCAN": 34, "HISS": 35, "r²SCAN": 32}, "Huang_Rhys_factor": {"HSE06": 35.0, "DD-r²SCAN": 36.0, "HISS": 36.0, "r²SCAN": 34.0}}, {"charge": 2, "net_spin_μB": 1, "structure_in_HSE06": "One B lies 0.52 Å from a 4-fold site of Al, with 3 N at 1.52 Å. A 4-fold site of N is empty, 2.41 Å from the B.", "relaxation_energy_eV": {"HSE06": 1.34, "DD-r²SCAN": 1.36, "HISS": 1.39, "r²SCAN": 1.3}, "phonon_energy_meV": {"HSE06": 35, "DD-r²SCAN": 36, "HISS": 37, "r²SCAN": 35}, "Huang_Rhys_factor": {"HSE06": 34.0, "DD-r²SCAN": 34.0, "HISS": 34.0, "r²SCAN": 33.0}}], "electron_capture": {"reaction": "B_Al–v_N(+3) + e⁻ → B_Al–v_N(+2)", "centre": "attractive", "energy_released_eV": {"HSE06": 4.24, "DD-r²SCAN": 4.85, "HISS": 4.76, "r²SCAN": 4.21}, "barrier_rests_on_an_extended_curve_in": "HSE06, DD-r²SCAN, HISS and r²SCAN", "barrier_on_the_curves_eV": {"HSE06": "over 2.5", "DD-r²SCAN": "over 2.5", "HISS": "over 2.5", "r²SCAN": "over 2.5"}, "Marcus's_barrier_eV": {"HSE06": 1.63, "DD-r²SCAN": 2.24, "HISS": 2.03, "r²SCAN": 1.73}, "emitted_light_eV": {"HSE06": 2.91, "DD-r²SCAN": 3.49, "HISS": 3.37, "r²SCAN": 2.92}, "its_width_at_0_K_eV": {"HSE06": 0.55, "DD-r²SCAN": 0.55, "HISS": 0.56, "r²SCAN": 0.54}, "absorbed_light_that_frees_the_carrier_eV": {"HSE06": 5.54, "DD-r²SCAN": 6.21, "HISS": 6.17}, "doubts_on_the_cross_section": "In HSE06 the capture releases over three times its relaxation energy, where one vibration gives far too little, and other routes usually take over. An attractive centre often captures much faster through its hydrogen-like states.", "direct_multiphonon_cross_section_at_300_K_cm²": {"HSE06": "under 1e-24", "DD-r²SCAN": "under 1e-24", "HISS": "under 1e-24", "r²SCAN": "under 1e-24"}, "in_HSE06": {"coupling_eV_per_u½Å": 0.12, "coupling_taken_at": "B_Al–v_N(+2)", "Sommerfeld_factor_at_300_K": 33.0}}, "hole_capture": {"reaction": "B_Al–v_N(+2) + h⁺ → B_Al–v_N(+3)", "centre": "repulsive", "energy_released_eV": {"HSE06": 1.35, "DD-r²SCAN": 1.8, "HISS": 1.85, "r²SCAN": 0.69}, "barrier_on_the_curves_eV": {"HSE06": 0.0, "DD-r²SCAN": 0.04, "HISS": 0.04, "r²SCAN": 0.07}, "Marcus's_barrier_eV": {"HSE06": 0.0, "DD-r²SCAN": 0.04, "HISS": 0.04, "r²SCAN": 0.06}, "emitted_light_eV": {"HSE06": 0.05, "DD-r²SCAN": 0.44, "HISS": 0.45}, "absorbed_light_that_frees_the_carrier_eV": {"HSE06": 2.69, "DD-r²SCAN": 3.16, "HISS": 3.24, "r²SCAN": 1.99}, "doubts_on_the_cross_section": "A point charge overstates the repulsion of so heavy or weakly screened a carrier.", "direct_multiphonon_cross_section_at_300_K_cm²": {"HSE06": 1.6e-21, "DD-r²SCAN": 5.3e-22, "HISS": 5.2e-22, "r²SCAN": 1.4e-22}, "its_range_among_the_hybrids_in_decades": 0.5, "in_HSE06": {"coupling_eV_per_u½Å": 0.004, "coupling_taken_at": "B_Al–v_N(+3)", "Sommerfeld_factor_at_300_K": 4.3e-06, "coefficient_at_300_K_cm³_per_s": 1.5e-14, "cross_section_cm²": {"150 K": 4.2e-23, "450 K": 8e-21}, "its_activation_energy_near_300_K_eV": 0.11}}, "agreement_between_methods": {"the_level_lies": {"in the gap's lower half": "HSE06, DD-r²SCAN, HISS and r²SCAN"}, "the_lower_barrier_on_the_curves_is": {"the hole's": "HSE06, DD-r²SCAN, HISS and r²SCAN"}, "the_electron's_capture_is": {"inverted": "HSE06, DD-r²SCAN, HISS and r²SCAN"}, "the_hole's_capture_is": {"inverted": "HSE06, DD-r²SCAN and HISS", "not inverted": "r²SCAN"}, "range_of_λ_among_the_hybrids_as_percent_of_its_mean": 6}, "atoms_in_HSE06": {"orbital_that_takes_the_carrier": "By Löwdin's projections at x = 0.5 and one k-point, which can make like atoms differ, it has 24% on Al2 (mostly p), 24% on Al1 (mostly p) and 10% on Al3 (mostly p), and 3% on the half of the atoms that is furthest from the defect.", "bonds_and_near_distances_that_change_most_Å_from_+3_to_+2": ["Al2–Al3 3.987 → 3.445", "Al1–Al3 3.990 → 3.449", "Al3–N6 2.207 → 2.691", "Al2–Al1 3.803 → 3.326", "Al5–Al3 2.635 → 2.849", "Al4–Al3 2.635 → 2.848", "Al6–N6 2.017 → 1.940", "N4–Al1 1.797 → 1.840", "N5–Al2 1.798 → 1.841"], "shortest_distances_between_a_vacancy's_neighbours_Å": ["Al–Al 3.80 → 3.33 (3.11 in the perfect crystal)", "Al–Al 3.99 → 3.45 (3.07 in the perfect crystal)", "Al–Al 3.99 → 3.45 (3.07 in the perfect crystal)", "Al–B 3.90 → 3.68 (3.11 in the perfect crystal)", "Al–B 3.90 → 3.69 (3.11 in the perfect crystal)", "Al–B 4.11 → 3.80 (3.07 in the perfect crystal)"], "columns": "atom | place at x = 0, in Å from the defect's middle | move to x = 1, in Å | moments at x = 0 and 1, in μB | Bader charges likewise", "nearest_atoms": ["B1 | -0.99 0.57 0.39 | 0.01 -0.01 0.00 | 0.00 0.03 | 2.23 2.22", "N1 | -0.62 1.88 -0.29 | -0.01 0.01 0.00 | 0.00 0.01 | -2.41 -2.42", "N2 | -1.93 -0.41 -0.29 | -0.01 0.00 0.00 | 0.00 0.01 | -2.41 -2.42", "N3 | -0.62 0.36 1.85 | -0.01 0.00 0.01 | 0.00 0.01 | -2.41 -2.42", "Al1 | 1.00 -2.77 0.32 | 0.03 0.26 -0.09 | 0.00 0.21 | 2.43 2.13", "Al2 | 2.90 0.52 0.32 | -0.21 -0.15 -0.09 | 0.00 0.21 | 2.43 2.12", "Al3 | 1.00 -0.58 -3.01 | 0.01 -0.01 0.38 | 0.00 0.13 | 2.46 2.35", "N4 | -0.56 -3.27 -0.40 | 0.02 0.03 0.01 | 0.00 0.02 | -2.48 -2.48", "N5 | 2.54 2.13 -0.41 | -0.01 -0.04 0.01 | 0.00 0.02 | -2.48 -2.48", "N6 | 1.00 -0.57 -5.22 | 0.00 0.00 -0.10 | 0.00 0.00 | -2.51 -2.48", "Al4 | 0.99 -2.47 -4.85 | 0.00 0.06 0.02 | 0.00 0.00 | 2.48 2.48", "Al5 | 2.64 0.38 -4.85 | -0.05 -0.03 0.02 | 0.00 0.00 | 2.48 2.48", "Al6 | 1.00 -0.57 -7.24 | 0.00 0.00 -0.03 | 0.00 0.00 | 2.48 2.48"]}, "curves_in_HSE06": {"columns": "x | Q in u½Å | the cell's energy in eV above its own minimum, of B_Al–v_N(+3) | of B_Al–v_N(+2). Brackets mark a point that the curve leaves out, as one charge's electrons are changing their state there or before it, and a dash one that wasn't obtained.", "points": ["-1.20 | -3.63 | 2.686 | (5.723)", "-0.95 | -2.89 | 1.467 | 4.278", "-0.67 | -2.05 | 0.647 | 3.064", "-0.35 | -1.08 | 0.160 | 2.011", "0.00 | 0.00 | 0.000 | 1.137", "0.25 | 0.76 | 0.071 | 0.665", "0.50 | 1.52 | 0.278 | 0.309", "0.75 | 2.28 | 0.619 | 0.081", "1.00 | 3.04 | 1.097 | 0.000", "1.33 | 4.04 | 1.946 | 0.161", "1.63 | 4.96 | 2.914 | 0.619", "1.94 | 5.88 | (3.970) | 1.413", "2.25 | 6.83 | – | 2.594"]}, "host_crystal": {"primitive_cell_Å": ["3.1071 0.0000 0.0000", "-1.5536 2.6908 0.0000", "0.0000 0.0000 4.9789"], "supercell_matrix": [[-4, 0, 0], [1, -2, 2], [2, 5, 0]], "nearest_image_Å": 12.4, "means_over_directions_in_r²SCAN": {"optical_permittivity": 4.24, "static_permittivity": 8.23, "mean_longitudinal_optical_phonon_meV": 113}, "masses_of_one_band_and_valley_in_HSE06": {"electron": {"density_of_states": 0.3, "harmonic_mean": 0.3}, "hole": {"density_of_states": 1.6, "harmonic_mean": 0.64}}}, "run_times": ["HSE06 relaxation and search for lower electronic states in our DFT code, 3 runs (159 atoms): 16 to 32 s each on one H100.", "HSE06 in our DFT code: both charges' relaxations, the points of both curves, and the searches for lower electronic states (159 atoms): 102 s on one H100.", "HSE06 relaxation of the perfect supercell, and band edges in the primitive cell, in our DFT code (160 atoms): 16 s on one H200.", "HSE06 electron–phonon couplings with the band edges in our DFT code (159 atoms): 74 s on one H100.", "DD-r²SCAN in our DFT code: both charges' relaxations, the points of both curves, and the searches for lower electronic states (159 atoms): 133 s on one H100.", "DD-r²SCAN relaxation of the perfect supercell, and band edges in the primitive cell, in our DFT code (160 atoms): 17 s on one H200.", "HISS in our DFT code: both charges' relaxations, the points of both curves, and the searches for lower electronic states (159 atoms): 173 s on one H100.", "HISS relaxation of the perfect supercell, and band edges in the primitive cell, in our DFT code (160 atoms): 34 s on one H200.", "r²SCAN in our DFT code: both charges' relaxations, the points of both curves, and the searches for lower electronic states (159 atoms): 507 s on 32 vCPUs (AMD EPYC 9755).", "r²SCAN relaxation of the perfect supercell, and band edges in the primitive cell, in our DFT code (160 atoms): 12 s on one H200."]}